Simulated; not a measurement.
{"material": "Fm-3m LaH₂(110) on Cmmm Nb₅B₆(010)", "family": "joints between two conductors", "design": {"substrate": "Nb5B6", "film": "LaH2", "fit": 1}, "method": "One abrupt interface between two stoichiometric slabs in vacuum, at 0 K, with the film strained to the substrate. Indices are on the axes of each space group's standard setting. Each crystal was relaxed beforehand in r²SCAN+rVV10 in VASP. The learned potential PET-MAD ranked its faces and endings, and with D3 chose the arrangement, and but for magnetic metals and some other magnets set the film's thinning and inner displacements and each slab's far face, which DFT holds as they are. r²SCAN+rVV10 in our DFT code (PAW, 480 eV, dipole correction) relaxed up to 6 Å on each side of the interface, and the same atoms of each slab alone, for up to three pairs of endings. The values are those of the pair with the highest work of separation less the cost of its two cuts, which is the potential's less what the bare slabs gain in DFT.", "check_against_measurements": {"summary": "The works were compared with published values for 30 pairs. The 6 pairs of solid elements, whose values rest on estimated surface energies, were 0.27 J/m² off (root mean square), but the 24 of a metal on a carbide, nitride or boride, mostly measured as liquid drops and then raised by 28% (the median by which the solid metals' calculated surface energies exceed their liquids' measured surface tensions), were 1.3 J/m² too high on average, and their differences hardly beat predicting none (1.15 against 1.26 J/m²). The work functions of 41 faces, nearly all of elements, were 0.31 eV off, and 0.11 eV too low on average. Works between other compounds, and the distance, are unchecked. About a fifth of the library was added after this comparison: most of its magnets, ordered alloys and semimetals, every crystal of over 24 atoms, and those with Pr, Nd or a noble gas.", "properties": {"work of separation": {"bar": "missed, with an error in a change of 1.18 J/m², against a bar of 0.45 and 1.44 for predicting no change", "least_change_taken_as_resolved": "1.45 J/m²"}, "contact potential": {"bar": "missed, with an error in a change of 0.41 eV, against a bar of 0.30 and 0.82 for predicting no change", "least_change_taken_as_resolved": "0.45 eV"}}}, "warnings": ["Nothing tests how far the two crystals would react in time, or whether this interface could be grown. Other faces, endings or oxygen contents can give very different values."], "caution": "Some of these results are doubtful; see the notes after them.", "substrate": {"formula": "Nb5B6", "space_group": "Cmmm", "lattice_lengths_A": [3.152, 22.757, 3.299], "face": "(010)", "cells_in_the_ending": 1, "outer_planes_before_relaxing": "Nb, B at 0.7 Å, B at 1.7 Å, Nb at 2.6 Å", "on_the_relaxed_bare_face": "each element's outermost atom lies at a depth of 0.0 Å for Nb and 0.7 Å for B", "bare_work_function_eV": 4.04}, "film": {"formula": "LaH2", "space_group": "Fm-3m", "lattice_lengths_A": [5.651, 5.651, 5.651], "face": "(110)", "cells_in_the_ending": 1, "outer_planes_before_relaxing": "LaH₂, LaH₂ at 2.0 Å", "on_the_relaxed_bare_face": "each element's outermost atom lies at a depth of 0.0 Å for H and 0.2 Å for La", "note": "The lattice lengths are the unstrained crystal's, and the bare levels the strained film's.", "bare_work_function_eV": 1.61}, "fit": "3 cells of LaH₂(110) on 6 of Nb₅B₆(010), with [1-1-2] along [001], in 62.4 Å² and 186 atoms; the film is strained by −3.4% and −4.7% in the plane and +1.8% along its normal", "values": {"work_of_separation_J_per_m2": 2.25, "shortest_distance_across_A": 1.94, "contact_potential_eV": -2.43}, "standard_errors": {"contact_potential_eV": 0.01, "shortest_distance_across_A": 0.01}, "definitions": {"work_of_separation_J_per_m2": "The energy to part the interface into two relaxed slabs, with the film still strained.", "shortest_distance_across_A": "The shortest distance between an atom of the substrate and one of the film.", "contact_potential_eV": "The film's work function less the substrate's, on the bare faces that join.", "standard_errors": "Rough allowances for tied endings, a field in a slab, charge in r²SCAN's bands or a semimetal's gap on the k-mesh. They aren't statistical, and leave out the method's own error."}, "search": ["the learned potential PET-MAD, with D3's dispersion, relaxed 32 placings of 2 pairs of endings, and has a work of separation of 2.16 J/m² for this one", "Nb₅B₆ ends, before relaxing and in one cell of its face, in Nb, B at 0.7 Å, B at 1.7 Å, Nb at 2.6 Å", "LaH₂ ends, before relaxing and in one cell of its face, in LaH₂, LaH₂ at 2.0 Å"], "other_endings": ["in the same DFT with Nb₅B₆ ending in Nb, B at 0.7 Å, B at 1.8 Å, Nb at 2.5 Å, which ranks 0.01 J/m² behind: contact potential −2.44 eV and work of separation 2.25 J/m², with a bare work function of 4.05 eV for Nb₅B₆ and H–Nb nearest across (its joined cell's furthest atom, of H, moved 2.51 Å; less sure, for a rearranged joined cell)", "another pair of endings ties with the first, in this ranking or in the potential's alone, so its values could have come first"], "bonding": "shortest distance across 1.94 Å (H–Nb, the film's atom first); contacts within 1.17 times their covalent radii and 0.7 Å of both atoms' shortest: H–Nb 8.0 per nm² at 1.94–2.03 Å, La–B 4.8 per nm² at 3.00–3.03 Å, La–Nb 3.2 per nm² at 3.29–3.36 Å", "structure": {"cell_A": [[0.0, 6.598, 0.0], [-9.455, 0.0, 0.0], [0.0, 0.0, 48.0]], "symbols": "Nb B B Nb Nb B B Nb B B Nb Nb B B Nb Nb B B Nb B B Nb Nb B B Nb Nb B B Nb B B Nb Nb B B Nb Nb B B Nb B B Nb Nb B B Nb Nb B B Nb B B Nb Nb B B Nb Nb B B Nb B B Nb Nb B B Nb Nb B B Nb B B Nb Nb B B Nb Nb B B Nb B B Nb Nb B B Nb Nb B B Nb B B Nb Nb B B Nb Nb B B Nb B B Nb Nb B B Nb Nb B B Nb B B Nb Nb B B Nb Nb B B Nb B B Nb La H H La H H La H H La H H La H H La H H La H H La H H La H H La H H La H H La H H La H H La H H La H H La H H La H H La H H", "substrate_atoms": 132, "positions_from_the_learned_potential_A": [[-6.31, 1.65, 7.36], [-4.73, 6.59, 8.1], [-3.15, 6.6, 9.08], [-4.73, 1.65, 9.84], [-6.3, 0.0, 11.66], [-4.73, 1.65, 12.39], [-6.3, 1.65, 13.35], [-4.73, 0.0, 14.25], [-3.15, 1.65, 15.16], [-4.73, 1.65, 16.12], [-6.3, 0.0, 16.85], [-4.73, 1.65, 18.68], [-6.3, 0.0, 19.43], [-4.73, 0.0, 20.46], [-6.3, 1.65, 21.21], [-4.73, 0.0, 23.03], [-6.3, 1.65, 23.77], [-4.73, 1.65, 24.72], [-6.3, 6.59, 25.63], [-4.73, 1.64, 26.54], [-3.15, 1.68, 27.49], [-4.68, 0.02, 28.24], [-6.31, 4.95, 7.36], [-4.73, 3.29, 8.1], [-3.15, 3.3, 9.08], [-4.73, 4.95, 9.84], [-6.3, 3.3, 11.66], [-4.73, 4.95, 12.39], [-6.3, 4.95, 13.35], [-4.73, 3.3, 14.25], [-3.15, 4.95, 15.16], [-4.73, 4.95, 16.12], [-6.3, 3.3, 16.85], [-4.73, 4.95, 18.68], [-6.3, 3.3, 19.43], [-4.73, 3.3, 20.46], [-6.3, 4.95, 21.21], [-4.73, 3.3, 23.03], [-6.3, 4.95, 23.77], [-4.73, 4.95, 24.72], [-6.29, 3.31, 25.62], [-4.73, 4.96, 26.55], [-3.16, 4.94, 27.43], [-4.78, 3.29, 28.19], [-3.15, 1.65, 7.36], [-1.58, 6.59, 8.1], [-0.0, 6.6, 9.08], [-1.57, 1.65, 9.84], [-3.15, 0.0, 11.66], [-1.58, 1.65, 12.39], [-3.15, 1.65, 13.35], [-1.58, 0.0, 14.25], [-0.0, 1.65, 15.16], [-1.58, 1.65, 16.12], [-3.15, 0.0, 16.85], [-1.58, 1.65, 18.68], [-3.15, 0.0, 19.43], [-1.58, 0.0, 20.46], [-3.15, 1.65, 21.21], [-1.58, 0.0, 23.03], [-3.15, 1.65, 23.77], [-1.58, 1.65, 24.72], [-3.15, 0.01, 25.64], [-1.58, 1.65, 26.55], [-0.0, 1.62, 27.49], [-1.64, 6.58, 28.22], [-3.15, 4.95, 7.36], [-1.58, 3.29, 8.1], [-0.0, 3.3, 9.08], [-1.57, 4.95, 9.84], [-3.15, 3.3, 11.66], [-1.58, 4.95, 12.39], [-3.15, 4.95, 13.35], [-1.58, 3.3, 14.25], [-0.0, 4.95, 15.16], [-1.58, 4.95, 16.12], [-3.15, 3.3, 16.85], [-1.58, 4.95, 18.68], [-3.15, 3.3, 19.43], [-1.58, 3.3, 20.46], [-3.15, 4.95, 21.21], [-1.58, 3.3, 23.03], [-3.15, 4.95, 23.77], [-1.58, 4.95, 24.71], [-3.15, 3.3, 25.63], [-1.59, 4.95, 26.51], [-0.01, 4.95, 27.4], [-1.49, 3.32, 28.19], [-0.0, 1.65, 7.36], [-7.88, 6.59, 8.1], [-6.3, 6.6, 9.08], [-7.88, 1.65, 9.84], [-9.45, 0.0, 11.66], [-7.88, 1.65, 12.39], [-9.46, 1.65, 13.35], [-7.88, 0.0, 14.25], [-6.3, 1.65, 15.16], [-7.88, 1.65, 16.12], [0.0, 0.0, 16.85], [-7.88, 1.65, 18.68], [-9.46, 0.0, 19.43], [-7.88, 0.0, 20.46], [0.0, 1.65, 21.21], [-7.88, 0.0, 23.03], [-0.0, 1.65, 23.77], [-7.88, 1.65, 24.72], [-0.0, 0.01, 25.63], [-7.88, 1.66, 26.52], [-6.31, 1.64, 27.42], [-7.89, 6.55, 28.16], [-0.0, 4.95, 7.36], [-7.88, 3.29, 8.1], [-6.3, 3.3, 9.08], [-7.88, 4.95, 9.84], [-9.45, 3.3, 11.66], [-7.88, 4.95, 12.39], [-9.46, 4.95, 13.35], [-7.88, 3.3, 14.25], [-6.3, 4.95, 15.16], [-7.88, 4.95, 16.12], [0.0, 3.3, 16.85], [-7.88, 4.95, 18.68], [-9.46, 3.3, 19.43], [-7.88, 3.3, 20.46], [0.0, 4.95, 21.21], [-7.88, 3.3, 23.03], [-0.0, 4.95, 23.77], [-7.88, 4.95, 24.72], [-0.01, 3.28, 25.62], [-7.88, 4.93, 26.51], [-6.29, 4.95, 27.5], [-7.9, 3.29, 28.15], [-6.24, 1.77, 40.4], [-3.9, 1.76, 40.62], [-5.44, 6.16, 40.64], [-6.24, 5.07, 38.56], [-7.02, 0.71, 38.54], [-5.47, 2.83, 38.54], [-6.24, 1.77, 36.49], [-3.86, 1.82, 36.51], [-5.48, 6.11, 36.5], [-6.23, 5.06, 34.51], [-7.03, 0.72, 34.51], [-5.48, 2.81, 34.46], [-6.29, 1.73, 32.53], [-3.96, 1.64, 32.66], [-5.41, 6.12, 32.57], [-6.26, 5.07, 30.58], [-7.82, 6.34, 32.23], [-5.31, 2.99, 30.06], [-9.39, 3.97, 40.4], [-7.05, 3.96, 40.62], [-8.59, 1.77, 40.64], [-9.39, 0.67, 38.56], [-0.71, 2.91, 38.54], [-8.62, 5.03, 38.54], [-9.39, 3.97, 36.49], [-7.01, 4.02, 36.51], [-8.63, 1.72, 36.5], [-9.42, 0.69, 34.47], [-0.69, 2.97, 34.4], [-8.63, 5.04, 34.47], [-9.4, 4.14, 32.42], [-7.05, 3.94, 32.58], [-8.6, 1.98, 32.68], [-9.31, 1.13, 30.59], [-0.94, 3.27, 30.1], [-8.32, 5.72, 29.84], [-3.09, 6.17, 40.4], [-0.75, 6.16, 40.62], [-2.28, 3.96, 40.64], [-3.09, 2.87, 38.56], [-3.87, 5.11, 38.54], [-2.32, 0.63, 38.54], [-3.09, 6.17, 36.49], [-0.7, 6.22, 36.51], [-2.33, 3.92, 36.5], [-3.08, 2.86, 34.47], [-3.84, 5.12, 34.41], [-2.35, 0.57, 34.37], [-3.09, 6.09, 32.26], [-0.78, 6.34, 32.43], [-2.33, 3.85, 32.38], [-3.12, 2.31, 30.55], [-4.59, 0.21, 30.24], [-1.96, 0.18, 30.13]], "relaxed_positions_A": [[-6.31, 1.65, 7.36], [-4.73, 6.59, 8.1], [-3.15, 6.6, 9.08], [-4.73, 1.65, 9.84], [-6.3, 0.0, 11.66], [-4.73, 1.65, 12.39], [-6.3, 1.65, 13.35], [-4.73, 0.0, 14.25], [-3.15, 1.65, 15.16], [-4.73, 1.65, 16.12], [-6.3, 0.0, 16.85], [-4.73, 1.65, 18.68], [-6.3, 0.0, 19.43], [-4.73, 0.0, 20.46], [-6.3, 1.65, 21.21], [-4.73, 0.0, 23.03], [-6.3, 1.65, 23.78], [-4.73, 1.65, 24.73], [-6.3, 6.59, 25.64], [-4.73, 1.65, 26.57], [-3.14, 1.66, 27.52], [-4.73, 0.04, 28.25], [-6.31, 4.95, 7.36], [-4.73, 3.29, 8.1], [-3.15, 3.3, 9.08], [-4.73, 4.95, 9.84], [-6.3, 3.3, 11.66], [-4.73, 4.95, 12.39], [-6.3, 4.95, 13.35], [-4.73, 3.3, 14.25], [-3.15, 4.95, 15.16], [-4.73, 4.95, 16.12], [-6.3, 3.3, 16.85], [-4.73, 4.95, 18.68], [-6.3, 3.3, 19.43], [-4.73, 3.3, 20.46], [-6.3, 4.95, 21.21], [-4.73, 3.3, 23.03], [-6.3, 4.95, 23.77], [-4.73, 4.95, 24.73], [-6.3, 3.31, 25.64], [-4.73, 4.96, 26.58], [-3.16, 4.94, 27.45], [-4.75, 3.29, 28.22], [-3.15, 1.65, 7.36], [-1.58, 6.59, 8.1], [-0.0, 6.6, 9.08], [-1.57, 1.65, 9.84], [-3.15, 0.0, 11.66], [-1.58, 1.65, 12.39], [-3.15, 1.65, 13.35], [-1.58, 0.0, 14.25], [0.0, 1.65, 15.16], [-1.58, 1.65, 16.12], [-3.15, 0.0, 16.85], [-1.58, 1.65, 18.68], [-3.15, 0.0, 19.43], [-1.58, 0.0, 20.46], [-3.15, 1.65, 21.21], [-1.58, 0.0, 23.03], [-3.15, 1.65, 23.78], [-1.57, 1.65, 24.74], [-3.15, 0.0, 25.64], [-1.57, 1.65, 26.6], [-0.0, 1.63, 27.52], [-1.61, 6.57, 28.22], [-3.15, 4.95, 7.36], [-1.58, 3.29, 8.1], [-0.0, 3.3, 9.08], [-1.57, 4.95, 9.84], [-3.15, 3.3, 11.66], [-1.58, 4.95, 12.39], [-3.15, 4.95, 13.35], [-1.58, 3.3, 14.25], [0.0, 4.95, 15.16], [-1.58, 4.95, 16.12], [-3.15, 3.3, 16.85], [-1.58, 4.95, 18.68], [-3.15, 3.3, 19.43], [-1.58, 3.3, 20.46], [-3.15, 4.95, 21.21], [-1.58, 3.3, 23.03], [-3.15, 4.95, 23.78], [-1.58, 4.95, 24.72], [-3.15, 3.3, 25.62], [-1.58, 4.95, 26.54], [0.0, 4.94, 27.43], [-1.52, 3.33, 28.21], [-0.0, 1.65, 7.36], [-7.88, 6.59, 8.1], [-6.3, 6.6, 9.08], [-7.88, 1.65, 9.84], [-9.45, 0.0, 11.66], [-7.88, 1.65, 12.39], [-9.46, 1.65, 13.35], [-7.88, 0.0, 14.25], [-6.3, 1.65, 15.16], [-7.88, 1.65, 16.12], [0.0, 0.0, 16.85], [-7.88, 1.65, 18.68], [-9.46, 0.0, 19.43], [-7.88, 0.0, 20.46], [0.0, 1.65, 21.21], [-7.88, 0.0, 23.03], [0.0, 1.65, 23.77], [-7.88, 1.65, 24.73], [0.0, 0.0, 25.63], [-7.88, 1.65, 26.56], [-6.32, 1.64, 27.44], [-7.89, 6.57, 28.23], [-0.0, 4.95, 7.36], [-7.88, 3.29, 8.1], [-6.3, 3.3, 9.08], [-7.88, 4.95, 9.84], [-9.45, 3.3, 11.66], [-7.88, 4.95, 12.39], [-9.46, 4.95, 13.35], [-7.88, 3.3, 14.25], [-6.3, 4.95, 15.16], [-7.88, 4.95, 16.12], [0.0, 3.3, 16.85], [-7.88, 4.95, 18.68], [-9.46, 3.3, 19.43], [-7.88, 3.3, 20.46], [0.0, 4.95, 21.21], [-7.88, 3.3, 23.03], [0.0, 4.95, 23.78], [-7.88, 4.95, 24.74], [-0.0, 3.29, 25.63], [-7.88, 4.93, 26.57], [-6.3, 4.95, 27.54], [-7.88, 3.27, 28.23], [-6.25, 1.81, 40.32], [-3.91, 1.8, 40.55], [-5.45, 6.2, 40.57], [-6.25, 5.11, 38.49], [-7.03, 0.75, 38.46], [-5.48, 2.87, 38.47], [-6.25, 1.8, 36.42], [-3.87, 1.86, 36.43], [-5.49, 6.15, 36.43], [-6.27, 5.1, 34.42], [-6.98, 0.82, 34.38], [-5.53, 2.82, 34.33], [-6.27, 1.78, 32.26], [-3.97, 1.58, 32.65], [-5.42, 6.15, 32.5], [-6.31, 5.01, 30.55], [-7.83, 6.34, 32.38], [-5.28, 2.99, 30.07], [-9.4, 4.01, 40.32], [-7.06, 4.0, 40.55], [-8.6, 1.8, 40.57], [-9.41, 0.71, 38.49], [-0.73, 2.95, 38.46], [-8.64, 5.07, 38.47], [-9.4, 4.0, 36.42], [-7.02, 4.06, 36.43], [-8.64, 1.75, 36.43], [-9.39, 0.73, 34.39], [-0.68, 3.02, 34.29], [-8.68, 5.03, 34.37], [-9.39, 4.22, 32.18], [-7.1, 3.94, 32.55], [-8.56, 2.07, 32.64], [-9.33, 1.3, 30.53], [-1.1, 3.39, 30.12], [-8.41, 5.81, 29.94], [-3.1, 6.21, 40.32], [-0.76, 6.2, 40.55], [-2.3, 4.0, 40.57], [-3.1, 2.91, 38.49], [-3.88, 5.15, 38.46], [-2.33, 0.67, 38.47], [-3.1, 6.2, 36.42], [-0.72, 6.26, 36.43], [-2.34, 3.95, 36.43], [-3.09, 2.88, 34.39], [-3.87, 5.13, 34.4], [-2.34, 0.57, 34.33], [-3.11, 6.02, 32.33], [-0.79, 6.4, 32.38], [-2.33, 3.78, 32.28], [-3.14, 2.16, 30.48], [-4.69, 0.26, 30.26], [-1.87, 0.03, 30.17]], "largest_force_eV_per_A": 0.06}, "notes_on_the_results": {"warnings": ["The joined cell has rearranged, moving an atom of H in LaH₂ by 2.4 Å, and another search could end elsewhere."]}, "run_times": ["structure search with the learned potential PET-MAD and D3 (186 atoms): 302 s on 16 vCPUs (Intel Xeon).", "r²SCAN+rVV10 relaxation of a slab in our DFT code, 5 runs (54 to 186 atoms): 114 to 1,072 s each on 16 vCPUs (Intel Xeon).", "r²SCAN+rVV10 single point of a slab in our DFT code, 2 runs (186 atoms): 183 to 321 s each on 60 vCPUs (AMD EPYC, Intel Xeon).", "r²SCAN+rVV10 single point of a slab in our DFT code, 3 runs (54 to 132 atoms): 90 to 658 s each on 16 vCPUs (Intel Xeon)."]}